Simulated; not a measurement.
{"formula": "Pd8GaSe2", "space_group": "P-1", "property": "electric field gradients and quadrupole couplings", "method": {"name": "r²SCAN", "program": "dft", "known_error": "In our tests on 74 crystals, 83 quadrupole couplings of various elements lay typically 10% from the measured ones, and within 25% four times in five, though small ones can be far off."}, "notes": ["The gradients are for atoms at rest. Vzz is the tensor's principal value of largest size. A coupling is the size of eQVzz/h, for the isotope's tabulated quadrupole moment Q (Stone, IAEA, INDC(NDS)-0833, 2021). A site's number counts its element's sites in the structure's order."], "caution": "Some of these results are doubtful; see the notes after them.", "structure": {"cell": {"a": 4.186, "b": 6.385, "c": 7.426, "alpha": 113.06, "beta": 106.51, "gamma": 91.97}, "sites": [["Pd", "2i", 0.1121, 0.4523, 0.1768], ["Pd", "2i", 0.1804, 0.9673, 0.352], ["Pd", "2i", 0.3001, 0.7123, 0.6366], ["Pd", "2i", 0.4744, 0.1846, 0.9343], ["Ga", "1a", 0, 0, 0], ["Se", "2i", 0.2981, 0.3311, 0.6613]], "relaxed_in": "r²SCAN", "starting_structure": "a calculated one from the Alexandria database"}, "values": {"sites": {"Pd1": {"Vzz_1e21_V_per_m2": null}, "Pd2": {"Vzz_1e21_V_per_m2": null}, "Pd3": {"Vzz_1e21_V_per_m2": null}, "Pd4": {"Vzz_1e21_V_per_m2": null}, "Ga": {"Vzz_1e21_V_per_m2": 5.38, "asymmetry": 0.36, "Vzz_axis": "at 89° to its shortest bond (to Pd)", "isotope": "69Ga", "quadrupole_coupling_size_MHz": 22.2, "highest_NQR_line_MHz": 11.4}, "Se": {"Vzz_1e21_V_per_m2": 4.12, "asymmetry": 0.83}}}, "ground_state": {"method": "r²SCAN", "program": "dft", "energy_above_hull_meV_per_atom": 47, "magnetic_order": "none"}, "notes_on_the_results": {"notes": ["In 10²¹ V/m², Vzz comes out as −5.24 (asymmetry 0.17) at Pd1, +2.91 (asymmetry 0.62) at Pd2, +2.37 (asymmetry 0.56) at Pd3 and −3.49 (asymmetry 0.44) at Pd4. That isn't given as a value, since it's what is left of large parts that cancel, on which our codes have disagreed.", "By Löwdin's projections, Ga's p orbital along the axis of Vzz holds 0.71 electrons, and the two across it 0.77 each on average. These counts move charge from anions to cations, so they compare only between sites with like neighbours, and to about 0.03 electron. In our tests an imbalance of under 0.2 electron followed the gradient poorly.", "At Se, a coarser mesh of k-points may change the gradient by up to a quarter, or by 0.04 × 10²¹ V/m² where it is small.", "Where the asymmetry is near 1, Vzz's sign and axis say little."]}, "run_times": {"this_property": ["r²SCAN single point with electric field gradients, 2 runs (11 atoms): 22 s (560 k-points) and 53 s (1,170 k-points) on 16 vCPUs (AMD EPYC).", "r²SCAN single point (11 atoms, 560 k-points): 41 s on 16 vCPUs (AMD EPYC).", "Together these used 31 vCPU-minutes."]}}